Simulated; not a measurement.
{"formula": "Cu2MnTe3", "space_group": "P2_1/m", "property": "plasma frequency and Fermi velocity", "method": {"name": "r²SCAN+rVV10", "program": "The DFT code and BoltzTraP2 26.3.1", "known_error": "In our tests on 28 metals, its plasma frequencies missed the measured ones by 13% in the median and were mostly too high, most of all in the magnets Fe and FeSn, at 1.7 and 2.6 times the measured."}, "notes": ["BoltzTraP2 interpolated the bands from 544 irreducible k-points. The sums over the Fermi surface are at 300 K, without spin–orbit coupling. The plasma frequency is Drude's, unscreened. All electrons are taken to have one mean free path λ, which isn't calculated. Correlations that make electrons heavier are left out.", "These are the figures of the magnetic order that is given, and can change much with that order.", "The remaining notes are on the crystal's structure and ground state.", "r²SCAN+rVV10 can give a metal moments that are too large, or that the real one lacks, and can choose the wrong order."], "values": {"plasma_frequency_eV": 2.86, "rms_fermi_velocity_1e5_m_per_s": 4.45, "resistivity_times_mean_free_path_1e-16_ohm_m2": 28.6, "lowest_plasma_frequency_eV": 1.52, "highest_plasma_frequency_eV": 4.1, "resistivity_times_mean_free_path_along_best_axis_1e-16_ohm_m2": 14.9, "resistivity_times_mean_free_path_along_worst_axis_1e-16_ohm_m2": 83.6, "spin_polarisation_of_current_percent": 45}, "structure": {"cell": {"a": 7.477, "b": 3.785, "c": 10.224, "beta": 103.55}, "sites": [["Cu", "2e", 0.0438, 0.25, 0.4275], ["Cu", "2e", 0.5875, 0.25, 0.0809], ["Mn", "2e", 0.2211, 0.25, 0.7048], ["Te", "2e", 0.5827, 0.25, 0.8266], ["Te", "2e", 0.7176, 0.25, 0.4862], ["Te", "2e", 0.9426, 0.25, 0.1676]], "relaxed_in": "r²SCAN+rVV10", "starting_structure": "a calculated one from the Alexandria database"}, "ground_state": {"method": "r²SCAN+rVV10", "program": "dft", "energy_above_hull_meV_per_atom": 15, "magnetic_order": "ferromagnetic"}, "notes_on_the_results": {"notes": ["The plasma frequency is 4.10 eV along b, 2.34 at 3° from [101] and 1.52 at 21° from [10−1], with a root mean square of 2.86.", "The resistivity times λ is 14.9 × 10⁻¹⁶ Ω m² along b, 38.7 at 3° from [101] and 83.6 at 21° from [10−1], with a harmonic mean of 28.6.", "The mean plasma frequency is 2.44 eV for the majority spin and 1.50 eV for the minority spin, which add in squares. In these sums the two spins have 0.28 and 0.09 states per eV and atom, with root-mean-square velocities of 4.34 and 4.80 × 10⁵ m/s. With one relaxation time, the current's spin polarisation is 45%, in favour of the majority spin."]}, "run_times": {"this_property": ["r²SCAN+rVV10 single point with band energies, 6 runs (12 atoms, 320 k-points, spin-polarised): from 41 s (bands at 84 k-points) to 71 s (bands at 320 k-points) on 16 vCPUs (AMD EPYC), summing to 5.5 min.", "BoltzTraP2, band interpolation and Boltzmann transport, 3 runs (12 atoms, 14 bands): from 5 s (84 irreducible k-points) to 5 s (544 irreducible k-points) on 4 vCPUs, summing to 15 s.", "Together these used 89 vCPU-minutes."]}}